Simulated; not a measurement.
{"formula": "CsK2CoO2", "space_group": "I4/mmm", "property": "altermagnetism and spin splitting", "method": {"name": "r²SCAN", "program": "dft", "known_error": "Its classing of a given order agreed with a second analysis for all 137 antiferromagnets in our tests, so it is as sure as the calculated order and structure."}, "notes": ["The remaining notes are on the crystal's structure and ground state.", "r²SCAN can choose the wrong magnetic order, or give one to a crystal that really has none."], "caution": "The crystal's structure or ground state is in some doubt; see the notes after the results.", "values": {"is_altermagnet": false, "largest_spin_moment_within_a_sphere_μB": 1.68}, "structure": {"cell": {"a": 5.261, "c": 9.741}, "sites": [["Cs", "2a", 0, 0, 0], ["K", "4d", 0, 0.5, 0.25], ["Co", "2b", 0, 0, 0.5], ["O", "4e", 0, 0, 0.3212]], "relaxed_in": "r²SCAN", "starting_structure": "a calculated one from the Materials Project"}, "ground_state": {"method": "r²SCAN", "program": "dft", "energy_above_hull_meV_per_atom": 0, "magnetic_order": "antiferromagnetic"}, "notes_on_the_results": {"notes": ["In the calculated order, spins are opposed in all of the Co–Co pairs at 5.26 Å and in half at 6.13 Å. The real crystal's pattern can be another.", "It isn't an altermagnet, since a translation takes one spin's atoms to the other's, which makes the two spins' bands the same at every k-point. None of the orders that were searched is one.", "The remaining notes are on the crystal's structure and ground state.", "In rougher runs, whose k-points may differ, another magnetic order has nearly the lowest one's energy, and a gap in r²SCAN that is about 0.3 eV narrower.", "Without a U, the gap in r²SCAN of a compound with moments on an open d shell can be several times too narrow."]}}